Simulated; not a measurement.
{"formula": "Y4Pd3Ga", "space_group": "Pmm2", "property": "plasma frequency and Fermi velocity", "method": {"name": "r²SCAN", "program": "The DFT code and BoltzTraP2 26.3.1", "known_error": "In our tests on 28 metals, its plasma frequencies missed the measured ones by 13% in the median and were mostly too high, most of all in the magnets Fe and FeSn, at 1.7 and 2.6 times the measured."}, "notes": ["BoltzTraP2 interpolated the bands from 210 irreducible k-points. The sums over the Fermi surface are at 300 K, without spin–orbit coupling. The plasma frequency is Drude's, unscreened. All electrons are taken to have one mean free path λ, which isn't calculated. Correlations that make electrons heavier are left out."], "values": {"plasma_frequency_eV": 3.22, "rms_fermi_velocity_1e5_m_per_s": 3.75, "resistivity_times_mean_free_path_1e-16_ohm_m2": 19.7, "lowest_plasma_frequency_eV": 2.02, "highest_plasma_frequency_eV": 4.04, "resistivity_times_mean_free_path_along_best_axis_1e-16_ohm_m2": 12.2, "resistivity_times_mean_free_path_along_worst_axis_1e-16_ohm_m2": 46.9}, "structure": {"cell": {"a": 3.772, "b": 4.491, "c": 10.718}, "sites": [["Y", "1a", 0, 0, 0], ["Y", "1b", 0, 0.5, 0.2845], ["Y", "1c", 0.5, 0, 0.503], ["Y", "1d", 0.5, 0.5, 0.7738], ["Pd", "1a", 0, 0, 0.7224], ["Pd", "1b", 0, 0.5, 0.5553], ["Pd", "1c", 0.5, 0, 0.2183], ["Ga", "1d", 0.5, 0.5, 0.0605]], "relaxed_in": "r²SCAN", "starting_structure": "a calculated one from the Alexandria database"}, "ground_state": {"method": "r²SCAN", "program": "dft", "energy_above_hull_meV_per_atom": 20, "magnetic_order": "none"}, "notes_on_the_results": {"notes": ["The plasma frequency is 4.04 eV along a, 3.28 along b and 2.02 along c, with a root mean square of 3.22. On their own k-mesh, these sums have 0.64 states per eV and atom at the Fermi level.", "The resistivity times λ is 12.2 × 10⁻¹⁶ Ω m² along a, 20.4 along b and 46.9 along c, with a harmonic mean of 19.7."]}, "run_times": {"this_property": ["r²SCAN single point with band energies (8 atoms, 252 k-points, bands at 90 k-points): 30 s on 4 vCPUs (AMD EPYC).", "r²SCAN single point with band energies, 2 runs (8 atoms, 252 k-points): 12 s (bands at 210 k-points) and 19 s (bands at 320 k-points) on 16 vCPUs (AMD EPYC).", "BoltzTraP2, band interpolation and Boltzmann transport, 2 runs (8 atoms, 7 bands): 6 s (90 irreducible k-points) and 6 s (210 irreducible k-points) on 4 vCPUs (AMD EPYC).", "Together these used 11 vCPU-minutes."]}}